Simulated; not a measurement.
{"formula": "Co2Mn3Sn(PO4)6", "space_group": "P1", "property": "electric field gradients and quadrupole couplings", "method": {"name": "r²SCAN+U (U = 2.3 eV on Co and 1.7 eV on Mn)", "program": "dft", "known_error": "In our tests on 74 crystals, none a known magnet or with a U, 83 quadrupole couplings lay typically 10% from the measured ones, but small ones can be far off, and in four salts with nearly degenerate d orbitals Fe's Mössbauer splittings were mostly 1.6 to 3 times too large."}, "notes": ["The gradients are for atoms at rest. Vzz is the tensor's principal value of largest size. A coupling is the size of eQVzz/h, for the isotope's tabulated quadrupole moment Q (Stone, IAEA, INDC(NDS)-0833, 2021). A site's number counts its element's sites in the structure's order.", "Spin–orbit coupling is left out, which can move the gradients at and beside Sn. In our tests it moved some heavy elements' by next to nothing, and Bi's in Bi₂Se₃ by over half.", "The gradients are those of the magnetic state, whose order, uneven filling of the orbitals or slight distortion can give a site a gradient or an asymmetry that the structure's symmetry forbids. Where it makes a site's atoms differ, the largest is given. An NQR line leaves out the hyperfine field of that order, which would split it.", "The remaining notes are on the crystal's structure and ground state.", "In our tests on oxides, the gap in r²SCAN with a U missed measured ones by 0.5 eV on average, and was about as often too wide as too narrow.", "r²SCAN+U can choose the wrong magnetic order, or give one to a crystal that really has none.", "With a U, an order of the d orbitals can distort a crystal far more than it really does."], "caution": "Some of these results are doubtful; see the notes after them.", "structure": {"cell": {"a": 8.391, "b": 8.396, "c": 8.548, "alpha": 90.92, "beta": 119.13, "gamma": 119.18}, "sites": [["Co", "1a", 0, 0, 0], ["Co", "1a", 0.0153, 0.5037, 0.5095], ["Mn", "1a", 0.2862, 0.3552, 0.6467], ["Mn", "1a", 0.2919, 0.8659, 0.1449], ["Mn", "1a", 0.7195, 0.1485, 0.8622], ["Sn", "1a", 0.7186, 0.6466, 0.362], ["P", "1a", 0.1968, 0.4628, 0.2438], ["P", "1a", 0.2207, 0.964, 0.4664], ["P", "1a", 0.5039, 0.7581, 0.9562], ["P", "1a", 0.506, 0.2521, 0.0488], ["P", "1a", 0.7843, 0.5401, 0.7516], ["P", "1a", 0.8034, 0.0559, 0.5568], ["O", "1a", 0.0195, 0.2606, 0.0817], ["O", "1a", 0.044, 0.7606, 0.4507], ["O", "1a", 0.1589, 0.4491, 0.4014], ["O", "1a", 0.1764, 0.1102, 0.5006], ["O", "1a", 0.1828, 0.6229, 0.1764], ["O", "1a", 0.1873, 0.9485, 0.2711], ["O", "1a", 0.3227, 0.0875, 0.0648], ["O", "1a", 0.333, 0.5944, 0.7636], ["O", "1a", 0.3781, 0.8168, 0.9918], ["O", "1a", 0.3965, 0.3268, 0.9068], ["O", "1a", 0.414, 0.4876, 0.3032], ["O", "1a", 0.443, 0.0069, 0.6284], ["O", "1a", 0.5509, 0.4839, 0.6639], ["O", "1a", 0.5904, 0.0184, 0.399], ["O", "1a", 0.6253, 0.1854, 0.0064], ["O", "1a", 0.6391, 0.7092, 0.1199], ["O", "1a", 0.6861, 0.9238, 0.9382], ["O", "1a", 0.6931, 0.4102, 0.25], ["O", "1a", 0.8172, 0.3852, 0.8237], ["O", "1a", 0.8333, 0.5542, 0.5952], ["O", "1a", 0.835, 0.0731, 0.7538], ["O", "1a", 0.835, 0.8943, 0.5336], ["O", "1a", 0.9448, 0.7382, 0.9057], ["O", "1a", 0.9907, 0.2525, 0.5787]], "relaxed_in": "r²SCAN+U (U = 2.3 eV on Co and 1.7 eV on Mn)", "starting_structure": "a calculated one from the Alexandria database"}, "values": {"sites": {"Co1": {"Vzz_1e21_V_per_m2": -7.66, "asymmetry": 0.46, "Vzz_axis": "at 71° to its shortest bond (to O)", "isotope": "59Co", "quadrupole_coupling_size_MHz": 77.8, "highest_NQR_line_MHz": 16.3}, "Co2": {"Vzz_1e21_V_per_m2": -8.14, "asymmetry": 0.47, "Vzz_axis": "at 78° to its shortest bond (to O)", "isotope": "59Co", "quadrupole_coupling_size_MHz": 82.7, "highest_NQR_line_MHz": 17.3}, "Mn1": {"Vzz_1e21_V_per_m2": -7.68, "asymmetry": 0.44, "isotope": "55Mn", "quadrupole_coupling_size_MHz": 61.3, "highest_NQR_line_MHz": 17.7}, "Mn2": {"Vzz_1e21_V_per_m2": -7.67, "asymmetry": 0.23, "isotope": "55Mn", "quadrupole_coupling_size_MHz": 61.2, "highest_NQR_line_MHz": 18.2}, "Mn3": {"Vzz_1e21_V_per_m2": 1.52, "asymmetry": 0.96, "isotope": "55Mn", "quadrupole_coupling_size_MHz": 12.1, "highest_NQR_line_MHz": 3.22}, "Sn": {"Vzz_1e21_V_per_m2": -2.9, "asymmetry": 0.89}, "P1": {"Vzz_1e21_V_per_m2": 2.04, "asymmetry": 0.86}, "P2": {"Vzz_1e21_V_per_m2": 1.69, "asymmetry": 0.6}, "P3": {"Vzz_1e21_V_per_m2": 1.74, "asymmetry": 0.63}, "P4": {"Vzz_1e21_V_per_m2": -2.6, "asymmetry": 0.55}, "P5": {"Vzz_1e21_V_per_m2": 1.89, "asymmetry": 0.96}, "P6": {"Vzz_1e21_V_per_m2": -2.79, "asymmetry": 0.5}, "O1": {"Vzz_1e21_V_per_m2": -11.2, "asymmetry": 0.79, "isotope": "17O", "quadrupole_coupling_size_MHz": 6.95, "highest_NQR_line_MHz": 1.9}, "O2": {"Vzz_1e21_V_per_m2": 10.2, "asymmetry": 0.98, "isotope": "17O", "quadrupole_coupling_size_MHz": 6.3, "highest_NQR_line_MHz": 1.67}, "O3": {"Vzz_1e21_V_per_m2": 9.88, "asymmetry": 0.42, "isotope": "17O", "quadrupole_coupling_size_MHz": 6.12, "highest_NQR_line_MHz": 1.78}, "O4": {"Vzz_1e21_V_per_m2": 10.7, "asymmetry": 0.29, "isotope": "17O", "quadrupole_coupling_size_MHz": 6.63, "highest_NQR_line_MHz": 1.96}, "O5": {"Vzz_1e21_V_per_m2": 11.4, "asymmetry": 0.2, "isotope": "17O", "quadrupole_coupling_size_MHz": 7.03, "highest_NQR_line_MHz": 2.09}, "O6": {"Vzz_1e21_V_per_m2": 10.2, "asymmetry": 0.83, "isotope": "17O", "quadrupole_coupling_size_MHz": 6.29, "highest_NQR_line_MHz": 1.71}, "O7": {"Vzz_1e21_V_per_m2": 9.81, "asymmetry": 0.98, "isotope": "17O", "quadrupole_coupling_size_MHz": 6.07, "highest_NQR_line_MHz": 1.61}, "O8": {"Vzz_1e21_V_per_m2": 9.97, "asymmetry": 0.84, "isotope": "17O", "quadrupole_coupling_size_MHz": 6.17, "highest_NQR_line_MHz": 1.68}, "O9": {"Vzz_1e21_V_per_m2": 11.0, "asymmetry": 0.21, "isotope": "17O", "quadrupole_coupling_size_MHz": 6.83, "highest_NQR_line_MHz": 2.03}, "O10": {"Vzz_1e21_V_per_m2": 8.97, "asymmetry": 0.21, "isotope": "17O", "quadrupole_coupling_size_MHz": 5.55, "highest_NQR_line_MHz": 1.65}, "O11": {"Vzz_1e21_V_per_m2": 12.8, "asymmetry": 0.23, "isotope": "17O", "quadrupole_coupling_size_MHz": 7.9, "highest_NQR_line_MHz": 2.34}, "O12": {"Vzz_1e21_V_per_m2": 12.9, "asymmetry": 0.18, "isotope": "17O", "quadrupole_coupling_size_MHz": 8.0, "highest_NQR_line_MHz": 2.39}, "O13": {"Vzz_1e21_V_per_m2": 11.1, "asymmetry": 0.29, "isotope": "17O", "quadrupole_coupling_size_MHz": 6.88, "highest_NQR_line_MHz": 2.03}, "O14": {"Vzz_1e21_V_per_m2": 9.19, "asymmetry": 0.15, "isotope": "17O", "quadrupole_coupling_size_MHz": 5.69, "highest_NQR_line_MHz": 1.7}, "O15": {"Vzz_1e21_V_per_m2": 12.5, "asymmetry": 0.21, "isotope": "17O", "quadrupole_coupling_size_MHz": 7.75, "highest_NQR_line_MHz": 2.3}, "O16": {"Vzz_1e21_V_per_m2": 12.8, "asymmetry": 0.19, "isotope": "17O", "quadrupole_coupling_size_MHz": 7.95, "highest_NQR_line_MHz": 2.37}, "O17": {"Vzz_1e21_V_per_m2": -11.1, "asymmetry": 0.85, "isotope": "17O", "quadrupole_coupling_size_MHz": 6.85, "highest_NQR_line_MHz": 1.86}, "O18": {"Vzz_1e21_V_per_m2": 10.0, "asymmetry": 0.99, "isotope": "17O", "quadrupole_coupling_size_MHz": 6.22, "highest_NQR_line_MHz": 1.65}, "O19": {"Vzz_1e21_V_per_m2": 12.8, "asymmetry": 0.2, "isotope": "17O", "quadrupole_coupling_size_MHz": 7.95, "highest_NQR_line_MHz": 2.37}, "O20": {"Vzz_1e21_V_per_m2": 10.0, "asymmetry": 0.99, "isotope": "17O", "quadrupole_coupling_size_MHz": 6.21, "highest_NQR_line_MHz": 1.65}, "O21": {"Vzz_1e21_V_per_m2": -10.9, "asymmetry": 0.85, "isotope": "17O", "quadrupole_coupling_size_MHz": 6.74, "highest_NQR_line_MHz": 1.83}, "O22": {"Vzz_1e21_V_per_m2": 12.3, "asymmetry": 0.27, "isotope": "17O", "quadrupole_coupling_size_MHz": 7.64, "highest_NQR_line_MHz": 2.26}, "O23": {"Vzz_1e21_V_per_m2": 10.3, "asymmetry": 0.39, "isotope": "17O", "quadrupole_coupling_size_MHz": 6.36, "highest_NQR_line_MHz": 1.86}, "O24": {"Vzz_1e21_V_per_m2": 9.69, "asymmetry": 0.98, "isotope": "17O", "quadrupole_coupling_size_MHz": 6.0, "highest_NQR_line_MHz": 1.59}}}, "ground_state": {"method": "r²SCAN+U", "program": "dft", "energy_above_hull_meV_per_atom": 41, "magnetic_order": "ferrimagnetic", "kind_of_order_is_decided_in_this_method": false}, "notes_on_the_results": {"notes": ["By Löwdin's projections, Co1's d orbitals hold 7.17 electrons, and dxy + dx²−y² − (dxz + dyz)/2 − dz² is −0.23, with z along the axis of Vzz; Co2's d orbitals hold 7.18 electrons, and dxy + dx²−y² − (dxz + dyz)/2 − dz² is −0.29, with z along the axis of Vzz. These counts move charge from anions to cations, so they compare only between sites with like neighbours, and to about 0.03 electron. A positive imbalance makes Vzz more positive, but uneven p orbitals, which aren't counted, often outweigh it.", "Where the asymmetry is near 1, Vzz's sign and axis say little.", "The remaining notes are on the crystal's structure and ground state.", "The crystal's relaxation began in space group R3 with 36 atoms in the primitive cell, and didn't keep that symmetry.", "The magnetic order is undecided, since the lowest states are too close to rank with confidence.", "The electrons with a U may settle in several states, and this is the lowest that a search found in this cell."]}, "run_times": {"this_property": ["r²SCAN+U single point with electric field gradients (36 atoms, 90 k-points, spin-polarised): 3.3 min on 16 vCPUs (AMD EPYC).", "r²SCAN+U single point (36 atoms, 90 k-points, spin-polarised): 1.9 min on 16 vCPUs (AMD EPYC).", "Together these used 84 vCPU-minutes."]}}